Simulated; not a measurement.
{"formula": "Co2FeSi", "space_group": "Fm-3m", "property": "cell", "units": {"volume": "Å³ per atom", "a": "Å"}, "notes": ["A calculated cell leaves out zero-point and thermal expansion, unless its method names them.", "The starting structure is a calculated one from the Materials Project, with 4 atoms in the primitive cell.", "Each ground state has the lowest of a few collinear magnetic orders, which needn't be the real crystal's.", "A method without structure_from relaxed the crystal itself. Its time sums all of its runs on this crystal, with any search of magnetic orders. A method with structure_from starts from that ground state, whose runs its time leaves out, and so does one with relaxed_again_from, which then relaxes the crystal by its own method. Runs on elements and free atoms, which many crystals share, are mostly left out too. Machines differ, so like runs' times can differ severalfold. K-points are counted before symmetry."], "calculated": {"learned potentials": [{"method": "MACE-MPA-0 (a learned potential that was trained on PBE), at its own relaxed structure and not DFT's", "program": "UPET 0.3.1; MACE 0.3.16; ASE 3.30", "calculation": "a look by learned potentials", "values": {"volume": 11.06}, "vCPU_hours": 0.43, "longest_run": "The learned potentials MACE-MPA-0, PET-MAD, PET-OMat and PET-OMATPES, relaxation in each (12 atoms): 43 s on 4 vCPUs (AMD EPYC)", "time_is_shared_with": ["PET-OMATPES", "PET-OMat"]}, {"method": "PET-OMat (a learned potential that was trained on PBE), at its own relaxed structure and not DFT's", "program": "UPET 0.3.1; MACE 0.3.16; ASE 3.30", "calculation": "a look by learned potentials", "values": {"volume": 11.08}, "vCPU_hours": 0.43, "longest_run": "The learned potentials MACE-MPA-0, PET-MAD, PET-OMat and PET-OMATPES, relaxation in each (12 atoms): 43 s on 4 vCPUs (AMD EPYC)", "time_is_shared_with": ["PET-OMATPES", "MACE-MPA-0"]}, {"method": "PET-OMATPES (a learned potential that was trained on r²SCAN), at its own relaxed structure and not DFT's", "program": "UPET 0.3.1; MACE 0.3.16; ASE 3.30", "calculation": "a look by learned potentials", "values": {"volume": 10.97}, "vCPU_hours": 0.43, "longest_run": "The learned potentials MACE-MPA-0, PET-MAD, PET-OMat and PET-OMATPES, relaxation in each (12 atoms): 43 s on 4 vCPUs (AMD EPYC)", "time_is_shared_with": ["PET-OMat", "MACE-MPA-0"]}], "the local density approximation": [{"method": "LDA", "program": "our DFT code", "values": {"volume": 10.31, "a": 5.484}, "magnetic_order": "ferromagnetic", "vCPU_hours": 0.48, "longest_run": "Our DFT code, LDA relaxation (16 atoms, 252 k-points, spin-polarised, 4 steps): 28 s on 16 vCPUs (Intel Xeon)"}], "GGAs": [{"method": "AM05", "program": "VASP 6.6.1", "values": {"volume": 10.62, "a": 5.539}, "magnetic_order": "ferromagnetic"}, {"method": "BLYP", "program": "our DFT code", "values": {"volume": 11.62, "a": 5.708}, "magnetic_order": "ferromagnetic", "vCPU_hours": 0.59, "longest_run": "Our DFT code, BLYP relaxation (16 atoms, 210 k-points, spin-polarised, 8 steps): 74 s on 16 vCPUs (Intel Xeon)"}, {"method": "PBE", "program": "VASP 6.6.1", "values": {"volume": 11.13, "a": 5.626}, "magnetic_order": "ferromagnetic"}, {"method": "PBE", "program": "our DFT code", "values": {"volume": 11.12, "a": 5.625}, "magnetic_order": "ferromagnetic", "vCPU_hours": 0.32, "longest_run": "Our DFT code, PBE single point (8 atoms, 512 k-points, spin-polarised, light settings): 20 s on 4 vCPUs (AMD EPYC)"}, {"method": "PBEsol", "program": "our DFT code", "values": {"volume": 10.68, "a": 5.549}, "magnetic_order": "ferromagnetic", "vCPU_hours": 0.57, "longest_run": "Our DFT code, PBEsol single point (16 atoms, 256 k-points, spin-polarised, light settings): 63 s on 4 vCPUs (Intel Xeon)"}, {"method": "PBEsol", "program": "VASP 6.6.1", "values": {"volume": 10.69, "a": 5.552}, "magnetic_order": "ferromagnetic"}, {"method": "revPBE", "program": "our DFT code", "values": {"volume": 11.33, "a": 5.66}, "magnetic_order": "ferromagnetic", "vCPU_hours": 0.47, "longest_run": "Our DFT code, revPBE single point (16 atoms, 256 k-points, spin-polarised, light settings): 62 s on 4 vCPUs (Intel Xeon)"}, {"method": "RPBE", "program": "our DFT code", "values": {"volume": 11.41, "a": 5.673}, "magnetic_order": "ferromagnetic", "vCPU_hours": 0.49, "longest_run": "Our DFT code, RPBE single point (16 atoms, 216 k-points, spin-polarised, light settings): 61 s on 4 vCPUs (Intel Xeon)"}], "GGAs with dispersion forces": [{"method": "BEEF-vdW", "program": "VASP 6.6.1", "values": {"volume": 11.27, "a": 5.649}, "magnetic_order": "ferromagnetic"}, {"method": "optB86b-vdW", "program": "VASP 6.6.1", "values": {"volume": 10.92, "a": 5.59}, "magnetic_order": "ferromagnetic"}, {"method": "optB88-vdW", "program": "VASP 6.6.1", "values": {"volume": 11.11, "a": 5.622}, "magnetic_order": "ferromagnetic"}, {"method": "PBE+D3", "program": "our DFT code", "values": {"volume": 10.78, "a": 5.566}, "magnetic_order": "ferromagnetic", "vCPU_hours": 0.51, "longest_run": "Our DFT code, PBE+D3 single point (16 atoms, 256 k-points, spin-polarised, light settings): 62 s on 4 vCPUs (Intel Xeon)"}, {"method": "rev-vdW-DF2", "program": "VASP 6.6.1", "values": {"volume": 10.94, "a": 5.594}, "magnetic_order": "ferromagnetic"}, {"method": "revPBE+D3", "program": "our DFT code", "values": {"volume": 10.65, "a": 5.545}, "magnetic_order": "ferromagnetic", "vCPU_hours": 0.47, "longest_run": "Our DFT code, revPBE+D3 single point (8 atoms, 512 k-points, spin-polarised, light settings): 18 s on 4 vCPUs (AMD EPYC)"}, {"method": "rVV10", "program": "VASP 6.6.1", "values": {"volume": 11.23, "a": 5.643}, "magnetic_order": "ferromagnetic"}, {"method": "vdW-DF-cx", "program": "VASP 6.6.1", "values": {"volume": 10.78, "a": 5.567}, "magnetic_order": "ferromagnetic"}, {"method": "vdW-DF2", "program": "VASP 6.6.1", "values": {"volume": 11.83, "a": 5.742}, "magnetic_order": "ferromagnetic"}, {"method": "vdW-DF3-opt2", "program": "VASP 6.6.1", "values": {"volume": 10.9, "a": 5.586}, "magnetic_order": "ferromagnetic"}], "meta-GGAs": [{"method": "LAK", "program": "VASP 6.6.1", "values": {"volume": 11.45, "a": 5.68}, "magnetic_order": "ferromagnetic"}, {"method": "MS2", "program": "VASP 6.6.1", "notes": ["In our tests on magnetic metals, MS2's runs in VASP on one structure settled in states up to 0.17 eV per atom apart."], "values": {"volume": 10.93, "a": 5.592}, "magnetic_order": "ferromagnetic"}, {"method": "OFR2", "program": "VASP 6.6.1", "values": {"volume": 10.81, "a": 5.572}, "magnetic_order": "ferromagnetic"}, {"method": "revTPSS", "program": "VASP 6.6.1", "values": {"volume": 10.72, "a": 5.557}, "magnetic_order": "ferromagnetic"}, {"method": "r²SCAN", "program": "our DFT code", "values": {"volume": 10.98, "a": 5.6}, "magnetic_order": "ferromagnetic", "vCPU_hours": 0.55, "longest_run": "Our DFT code, r²SCAN single point (8 atoms, 512 k-points, spin-polarised, light settings): 2.6 min on 4 vCPUs (Intel Xeon 6975P-C)"}, {"method": "r²SCAN", "program": "VASP 6.6.1", "values": {"volume": 10.95, "a": 5.596}, "magnetic_order": "ferromagnetic"}, {"method": "r²SCAN", "program": "ABINIT 10.8.3", "values": {"volume": 11.0, "a": 5.604}, "magnetic_order": "ferromagnetic"}, {"method": "r²SCAN+D3", "program": "our DFT code", "values": {"volume": 10.83, "a": 5.576}, "magnetic_order": "ferromagnetic", "vCPU_hours": 0.74, "longest_run": "Our DFT code, r²SCAN+D3 single point (8 atoms, 512 k-points, spin-polarised, light settings): 2.2 min on 4 vCPUs (AMD EPYC)"}, {"method": "r²SCAN+D4", "program": "our DFT code", "values": {"volume": 10.89, "a": 5.585}, "magnetic_order": "ferromagnetic", "vCPU_hours": 0.8, "longest_run": "Our DFT code, r²SCAN+D4 single point (8 atoms, 512 k-points, spin-polarised, light settings): 2.9 min on 4 vCPUs (AMD EPYC)"}, {"method": "r²SCAN+rVV10", "program": "our DFT code", "values": {"volume": 10.9, "a": 5.586}, "magnetic_order": "ferromagnetic", "vCPU_hours": 0.77, "longest_run": "Our DFT code, r²SCAN+rVV10 single point (8 atoms, 512 k-points, spin-polarised, light settings): 95 s on 4 vCPUs (AMD EPYC)"}], "hybrid functionals": [{"method": "B3LYP", "program": "our DFT code", "values": {"volume": 11.43, "a": 5.677}, "magnetic_order": "ferromagnetic", "vCPU_hours": 11, "longest_run": "Our DFT code, B3LYP relaxation (8 atoms, 256 k-points, spin-polarised, 7 steps): 18 min on 16 vCPUs (AMD EPYC)"}, {"method": "HSE06", "program": "our DFT code", "values": {"volume": 11.07, "a": 5.615}, "magnetic_order": "ferromagnetic", "vCPU_hours": 7.9, "longest_run": "Our DFT code, HSE06 relaxation (8 atoms, 256 k-points, spin-polarised, 5 steps): 13 min on 16 vCPUs (Intel Xeon)"}, {"method": "HSE06+D3", "program": "our DFT code", "values": {"volume": 10.68, "a": 5.548}, "magnetic_order": "ferromagnetic", "vCPU_hours": 4.4, "longest_run": "Our DFT code, HSE06+D3 relaxation (8 atoms, 256 k-points, spin-polarised, 4 steps): 4.8 min on 16 vCPUs (AMD EPYC)"}, {"method": "HSEsol", "program": "our DFT code", "values": {"volume": 10.76, "a": 5.564}, "magnetic_order": "ferromagnetic", "vCPU_hours": 6.2, "longest_run": "Our DFT code, HSEsol relaxation (8 atoms, 256 k-points, spin-polarised, 4 steps): 6.0 min on 16 vCPUs (AMD EPYC)"}, {"method": "PBE0", "program": "our DFT code", "values": {"volume": 11.05, "a": 5.612}, "magnetic_order": "ferromagnetic", "vCPU_hours": 9.3, "longest_run": "Our DFT code, PBE0 relaxation (8 atoms, 256 k-points, spin-polarised, 5 steps): 15 min on 16 vCPUs (Intel Xeon)"}, {"method": "r²SCAN0", "program": "our DFT code", "values": {"volume": 10.94, "a": 5.594}, "magnetic_order": "ferromagnetic", "vCPU_hours": 7.9, "longest_run": "Our DFT code, r²SCAN0 relaxation (8 atoms, 256 k-points, spin-polarised, 5 steps): 12 min on 16 vCPUs (Intel Xeon)"}, {"method": "r²SCANh", "program": "our DFT code", "values": {"volume": 10.94, "a": 5.595}, "magnetic_order": "ferromagnetic", "vCPU_hours": 5.6, "longest_run": "Our DFT code, r²SCANh relaxation (8 atoms, 256 k-points, spin-polarised, 4 steps): 8.1 min on 16 vCPUs (Intel Xeon)"}]}, "without_a_value": [{"methods": ["PBE+U in our DFT code"], "why": "Our set-up doesn't run it: PBE+U's Hubbard U and elements' energies were fitted to oxides, and don't hold in an alloy."}, {"methods": ["SCAN in VASP"], "why": "Our set-up doesn't run it."}, {"methods": ["r²SCAN-L in VASP"], "why": "It gave no result. The electrons settled in another state when the bands were calculated."}]}